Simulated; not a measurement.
{"formula": "LaAsO3", "space_group": "P2_1/c", "property": "refractive index and optical absorption", "method": {"name": "r²SCAN by independent particles, moved to HSE06's gap, without excitons, local fields, phonons or spin–orbit coupling", "program": "dft", "known_error": "In our tests on 54 crystals with direct gaps over 1.2 eV, it missed the refractive index measured below the gap by 3% on average, while Abbe numbers were about a quarter too high, and absorption near the edge was often only half the measured."}, "notes": ["r²SCAN misplaces the f levels of La, so the transitions from or to them are unreliable.", "Coordinates of k are in the reciprocal axes of the conventional cell.", "The remaining notes are on the crystal's structure and ground state.", "The gap in r²SCAN is typically 20 to 30% too narrow, by our tests."], "values": {"refractive_index_at_long_wavelengths": 2.0, "electronic_permittivity": 4.01, "refractive_index_at_589_nm": 2.05, "refractive_index_at_589_nm_by_polarisation": {"at 9° from a": 2.0, "along b": 2.05, "nearly perpendicular to the ab plane": 2.08}, "birefringence_at_long_wavelengths": 0.079, "birefringence_at_589_nm": 0.083, "abbe_number": 34, "onset_of_direct_absorption_at_1_per_μm_eV": 4.92, "onset_above_band_gap_eV": 0.0, "onset_of_direct_absorption_at_10_per_μm_eV": 5.35, "direct_absorption_at_589_nm_per_μm": 0, "efficiency_of_an_ideal_solar_cell_0.5_μm_thick_by_direct_absorption_percent": 0.0}, "structure": {"cell": {"a": 6.48, "b": 7.035, "c": 8.512, "beta": 128.62}, "sites": [["La", "4e", 0.1473, 0.1443, 0.3708], ["As", "4e", 0.3687, 0.6701, 0.6146], ["O", "4e", 0.086, 0.6762, 0.9774], ["O", "4e", 0.2104, 0.0192, 0.9439], ["O", "4e", 0.3728, 0.6039, 0.816]], "relaxed_in": "r²SCAN", "starting_structure": "a calculated one from the Alexandria database"}, "ground_state": {"method": "r²SCAN", "program": "dft", "energy_above_hull_meV_per_atom": 0, "magnetic_order": "none"}, "notes_on_the_results": {"notes": ["Every transition is moved up by 0.97 eV, which makes the least direct gap 4.92 eV, as in HSE06. That is also its band gap.", "The transition across r²SCAN's least direct gap, at the zone-boundary point k = (0.5, 0, 0), is weak: its Kane energy 2|p|²/m is 0.89 eV, as a mean over polarisations. The first transition at that point whose mean Kane energy is 1 eV or more lies 0.92 eV higher.", "Some polarisation reaches 1 per μm at 4.92 eV, and at 5.19 eV all of them do, a spread of 0.27 eV. The first polarisation lies nearly perpendicular to the bc plane and the last at 11° from c, 82° apart.", "Up to 12 eV, the mean ε₂, smoothed, has peaks of 2.8 at 5.9 eV, 5.1 at 7.5 eV and 5.5 at 10.0 eV.", "The onsets share the error of HSE06's gap. In our tests on crystals other than halides to which it gave 4 to 6 eV, HSE06 missed 14 measured band gaps by 0.4 eV on average, nearly always too narrow, and 28 edges of absorption by as much, either way."]}, "run_times": {"this_property": ["HSE06 single point with band energies (20 atoms, 3×3×3 k-mesh, bands at 8 k-points): 39 s on 16 vCPUs (AMD EPYC).", "r²SCAN single point with independent-particle optics, 2 runs (20 atoms, 60 k-points): 34 s (1 k-point for the optics, 84 empty bands) and 11 min (112 empty bands) on 4 vCPUs (AMD EPYC).", "Together these used 57 vCPU-minutes."]}}